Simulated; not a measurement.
{"formula": "Rb2LiBO3", "space_group": "C2", "property": "effective masses", "method": {"name": "r²SCAN without spin–orbit coupling or phonons, as the bare bands' conductivity masses, averaged over each edge's carriers at 300 K", "program": "The DFT code and BoltzTraP2 26.3.1", "known_error": "We have no test on bands as narrow as its holes', whose masses depend strongly on the functional, and whose real carriers often hop as small polarons, while in our tests the electrons' masses of 12 semiconductors were 8% off HSE06's."}, "notes": ["A carrier's mass is the harmonic mean over directions.", "The distance to the next band is the least at one k-point, among the states within 0.1 eV of the edge.", "Values are capped at 50 mₑ. A heavier mass is only rough, and the interpolation's noise can make it far too light.", "The remaining notes are on the crystal's structure and ground state.", "The gap in r²SCAN is typically 20 to 30% too narrow, by our tests."], "structure": {"cell": {"a": 9.03, "b": 6.162, "c": 7.759, "beta": 102.47}, "sites": [["Rb", "2a", 0, 0, 0], ["Rb", "2b", 0, 0.1717, 0.5], ["Rb", "4c", 0.1742, 0.6702, 0.6815], ["Li", "4c", 0.1343, 0.4153, 0.9705], ["B", "4c", 0.1511, 0.6391, 0.2132], ["O", "4c", 0.0662, 0.4462, 0.1962], ["O", "4c", 0.1401, 0.7938, 0.3369], ["O", "4c", 0.2421, 0.6722, 0.0903]], "relaxed_in": "r²SCAN", "starting_structure": "a calculated one from the Open Quantum Materials Database"}, "values": {"electron_mass_mₑ": 0.49, "electron_masses_by_direction_mₑ": {"at 2° from [101]": 0.45, "along b": 0.49, "at 11° from [10−1]": 0.55}, "electron_density_of_states_mass_mₑ": 0.49, "effective_density_of_conduction_states_at_300_K_per_cm3": 8.6e+18, "conduction_bottom_at": "Γ", "distance_to_the_next_conduction_band_eV": 1.66, "hole_mass_mₑ": 15, "hole_masses_by_direction_mₑ": {"at 3° from c": 5.7, "at 3° from the normal to the bc plane": "over 50", "along b": "over 50"}, "hole_density_of_states_mass_mₑ": 21, "effective_density_of_valence_states_at_300_K_per_cm3": 2.4e+21, "valence_top_at": "Γ", "distance_to_the_next_valence_band_eV": 0.01}, "ground_state": {"method": "r²SCAN", "program": "dft", "energy_above_hull_meV_per_atom": 0, "magnetic_order": "none"}, "notes_on_the_results": {"notes": ["Holes, whose edge lies at Γ: 5.74 mₑ at 3° from c, 51 at 3° from the normal to the bc plane and 130 along b, with a harmonic mean of 14.9. Their density-of-states mass, with all bands and valleys, is 21.0 mₑ. At the edge's own wavevector, the next band lies 0.06 eV lower. Among the states within 0.1 eV of the edge, that vertical distance falls to about 0.01 eV."]}, "run_times": {"this_property": ["r²SCAN single point with band energies, 5 runs (14 atoms, 48 k-points): from 7 s (bands at 86 k-points) to 24 s (bands at 320 k-points) on 16 vCPUs (AMD EPYC), summing to 71 s.", "r²SCAN single point with band energies (14 atoms, 48 k-points, bands at 1 k-point): 11 s on 4 vCPUs (AMD EPYC).", "BoltzTraP2, band interpolation and Boltzmann transport (14 atoms, 3 bands, 392 irreducible k-points): 5 s on 4 vCPUs (Intel Xeon).", "Together these used 20 vCPU-minutes."]}}